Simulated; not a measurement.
{"material": "amorphous SiO₂/largely crystalline HfO₂ with an oxide layer of 75% Nd and 25% In", "family": "dipole layers between amorphous silica and largely crystalline hafnia", "design": {"dopant": "In", "codopant": "Nd", "share": 75}, "added_cations_1e14_per_cm2": {"In": 1.81, "Nd": 5.44}, "method": "Learned potentials made this structure. NEP89 quenched the two films, and PET-MAD relaxed them, and then, with every mass set to 25 u, melted the middle of the stack at 5000 K, held it at 3200 K for 4.5 ps, cooled it to 1400 K in 9 ps and then to 100 K, and relaxed it. r²SCAN in our DFT code at 500 eV (PAW, Γ point, dipole correction) then relaxed it for up to 12 steps, towards 0.12 eV/Å. Atoms tagged 0 stayed where the potentials put them, and those tagged 2 moved as one body. The undoped stacks' and crystalline oxides' values were calculated beforehand in our DFT code, with the same PAW files. A threshold shift is the vacuum step of a blank, which is the same stack with a layer of HfO₂, less this stack's. The learned potential is poor for open 4f shells, so it melted La in place of Nd, and only the DFT relaxation tells the two apart. There Nd is trivalent, with its 4f electrons held in the core, so their levels are left out of the gap.", "check_against_measurements": "This method missed its check: for six elements, differences between mean shifts were 0.32 V off, where 0.25 was allowed and predicting no change gives 0.44. That supports a large change's direction, and not its size. The other quantities are unchecked. No measured shift was compared for In. No measured shift was compared for Nd.", "limits": "There is no silicon channel, gate metal or fixed charge, and the layer was put at the interface by hand. The potentials have no explicit long-range electrostatics. PET-MAD's energies favour large dipoles more than r²SCAN's do, so it probably exaggerates differences between layers. The slab's free faces can set its gap. The melt's height is fixed by an assumed volume for each oxide, which the added thickness mostly repeats.", "note": "This is one small glass. Its step scatters from glass to glass by 0.6 to 1.2 V, depending on the layer, so only the mean of many is a prediction. A state's shares are as our DFT code divides it among the atoms, and another division would give other shares.", "caution": "Some of these results are doubtful; see the notes after them.", "zero_of_the_shifts": "The blank only adds HfO₂ to HfO₂, which should shift nothing, yet its vacuum step lies 0.26 ± 0.05 V from that of the stack with no layer, for an unknown cause. So the zero of these shifts is unsure by about that much, and those from the blank were mostly more negative than the measured ones.", "threshold_shift_of_all_cells_V": {"mean": -0.506, "standard_error": 0.07, "cells": 128, "mean_from_the_stack_with_no_layer": -0.242}, "r2SCAN": {"vacuum_step_hafnia_less_silica_eV": -0.042, "slab_gap_eV": 3.476, "highest_filled_state_shares": {"O": 0.95, "Si": 0.0, "Hf": 0.03, "Nd": 0.01, "In": 0.0}, "lowest_empty_state_shares": {"O": 0.57, "Si": 0.2, "Hf": 0.01, "Nd": 0.03, "In": 0.19}, "threshold_shift_V": -0.843, "largest_force_left_eV_per_angstrom": 0.364, "dopants": {"In": {"effective_coordination_number": 4.46, "oxygen_bond_angstrom": 2.129, "share_of_its_oxygens_on_Si": 0.5, "share_of_its_oxygens_on_Hf": 0.3}, "Nd": {"effective_coordination_number": 4.94, "oxygen_bond_angstrom": 2.362, "share_of_its_oxygens_on_Si": 0.27, "share_of_its_oxygens_on_Hf": 0.64}}, "Si_O_Si_bridges": 43, "oxygens_on_one_Si": 9, "O_O_bonds": 0}, "structure_from_the_learned_potentials": {"cell_angstrom": [10.5, 10.5, 29.0], "elements": "O Si O O O O Si O O O Si O O Si O O Si Si Si O O Si O O O Si Si O Si O O O Si O O Si Si O O Si O Si O Si O O O O Si Si O O Si O O Si O O Si O O O O O O O Si O O O Si O O O Hf O O O O O Hf O O Hf O O Hf O O O Hf O O O Hf O O O Hf O Hf O O O O O O O O O O O Hf O O Hf Hf Hf O O Hf O O Hf Hf Hf Hf Hf Hf Hf O O O Hf Hf Hf O O O O O O Hf O Nd O In O O O In Nd Nd O Nd O O Nd O O Nd O O O", "tags": "01001000101100110111010010110011010010011000100000010010000101110110111111221222111211221221211221211122211212222211212222212122211111112111121211111111111111111111", "positions_angstrom": [[7.891, 5.193, 6.215], [9.165, 2.105, 10.508], [6.822, 0.282, 7.945], [1.609, 0.13, 7.896], [2.128, 1.35, 10.038], [0.536, 1.276, 5.774], [8.693, 3.921, 6.88], [8.406, 7.182, 7.917], [4.078, 9.1, 12.187], [0.491, 7.145, 7.809], [8.9, 4.91, 9.906], [7.805, 1.806, 9.715], [2.058, 3.404, 5.266], [9.74, 7.282, 8.855], [10.076, 5.986, 9.804], [6.843, 8.503, 9.698], [4.563, 2.6, 8.154], [7.392, 6.83, 13.104], [2.616, 4.118, 13.19], [7.544, 5.756, 10.155], [5.439, 8.671, 7.648], [9.772, 8.185, 11.709], [3.94, 5.146, 5.127], [1.858, 6.798, 5.536], [6.3, 7.175, 11.899], [4.308, 0.776, 5.825], [6.549, 7.015, 10.321], [8.909, 6.892, 12.336], [6.03, 9.64, 8.799], [7.02, 7.79, 5.742], [7.619, 0.682, 14.052], [4.144, 1.196, 11.805], [7.302, 1.797, 8.211], [9.675, 8.401, 10.039], [4.41, 7.724, 5.381], [0.564, 7.515, 6.213], [7.981, 0.2, 12.589], [9.622, 7.086, 5.585], [4.414, 2.258, 5.077], [3.232, 2.179, 10.861], [0.771, 7.958, 12.226], [1.221, 1.483, 8.698], [6.127, 2.892, 8.252], [3.434, 6.524, 5.863], [3.227, 5.638, 12.975], [3.928, 3.719, 7.199], [5.436, 10.142, 5.468], [4.317, 1.161, 7.417], [8.194, 6.815, 6.336], [3.628, 3.622, 5.61], [8.135, 2.38, 6.927], [1.034, 7.224, 15.277], [0.884, 2.815, 6.195], [3.536, 6.479, 7.472], [10.258, 1.634, 9.386], [1.424, 10.497, 6.274], [8.848, 4.271, 8.44], [2.868, 0.084, 5.537], [5.616, 8.594, 6.032], [9.263, 3.692, 10.898], [0.703, 9.109, 5.955], [6.467, 10.443, 11.928], [2.741, 7.272, 9.999], [4.915, 10.197, 9.814], [10.112, 3.799, 6.106], [4.088, 2.845, 9.664], [3.806, 6.828, 8.979], [1.507, 2.741, 7.711], [5.23, 6.45, 9.513], [8.957, 1.329, 11.879], [4.913, 10.263, 11.467], [1.144, 4.132, 13.86], [4.983, 4.1, 18.397], [6.285, 2.77, 15.53], [10.152, 0.688, 22.394], [8.405, 10.072, 22.107], [10.13, 0.997, 20.201], [6.653, 9.75, 23.919], [8.403, 7.349, 21.915], [8.4, 2.099, 21.908], [10.195, 4.884, 18.371], [4.907, 1.304, 18.318], [1.494, 1.04, 18.199], [4.901, 8.603, 23.496], [10.219, 6.213, 20.273], [6.466, 5.735, 16.717], [1.401, 8.605, 23.5], [1.401, 4.826, 22.11], [6.692, 0.936, 20.287], [4.901, 10.073, 22.104], [8.401, 3.35, 23.494], [6.738, 3.529, 20.109], [8.402, 4.824, 22.107], [8.264, 1.203, 18.117], [8.606, 7.539, 19.782], [3.153, 2.058, 23.863], [3.156, 7.309, 23.872], [8.642, 6.304, 18.243], [6.652, 5.938, 22.398], [3.147, 0.974, 20.211], [3.238, 10.415, 18.302], [8.397, 3.773, 18.201], [4.899, 4.825, 22.108], [6.648, 7.31, 23.867], [6.651, 2.058, 23.861], [3.123, 6.201, 20.291], [3.129, 3.508, 20.072], [4.898, 7.35, 21.912], [7.793, 8.939, 18.573], [4.899, 2.099, 21.907], [10.148, 2.056, 23.866], [1.401, 10.074, 22.107], [3.151, 0.688, 22.392], [1.398, 7.352, 21.917], [1.387, 6.264, 18.231], [8.479, 2.381, 19.797], [8.403, 8.602, 23.498], [3.138, 4.937, 18.534], [3.15, 9.751, 23.92], [1.398, 2.101, 21.91], [4.9, 3.35, 23.493], [10.153, 9.749, 23.923], [10.149, 7.307, 23.876], [1.436, 7.628, 19.748], [10.151, 5.94, 22.401], [1.406, 2.281, 19.815], [1.4, 3.352, 23.496], [6.653, 0.687, 22.392], [3.15, 5.94, 22.4], [6.573, 0.077, 18.424], [1.991, 8.788, 17.733], [6.544, 10.472, 16.387], [5.061, 9.175, 18.49], [6.852, 4.998, 18.518], [4.628, 7.647, 19.799], [4.917, 2.552, 19.867], [6.651, 4.498, 23.921], [6.597, 6.519, 20.023], [3.354, 0.554, 16.315], [4.168, 6.752, 18.104], [7.235, 5.347, 13.684], [10.151, 4.497, 23.923], [2.583, 7.151, 16.459], [3.149, 4.498, 23.923], [1.449, 2.788, 15.998], [1.497, 3.65, 18.198], [8.044, 1.727, 15.845], [10.195, 3.517, 19.938], [3.026, 5.083, 16.435], [2.579, 3.342, 11.742], [2.767, 7.496, 12.13], [4.965, 1.015, 14.874], [10.105, 5.776, 14.508], [8.923, 9.401, 12.348], [5.242, 4.843, 15.02], [3.57, 3.217, 14.191], [3.041, 8.831, 20.057], [6.234, 8.02, 16.322], [10.295, 4.523, 16.37], [10.27, 8.71, 19.628], [10.156, 10.231, 17.82], [4.207, 7.56, 15.399], [7.339, 7.87, 14.318], [10.053, 1.403, 16.023]]}, "structure_after_r2SCAN": {"cell_angstrom": [10.5, 10.5, 29.0], "elements": "O Si O O O O Si O O O Si O O Si O O Si Si Si O O Si O O O Si Si O Si O O O Si O O Si Si O O Si O Si O Si O O O O Si Si O O Si O O Si O O Si O O O O O O O Si O O O Si O O O Hf O O O O O Hf O O Hf O O Hf O O O Hf O O O Hf O O O Hf O Hf O O O O O O O O O O O Hf O O Hf Hf Hf O O Hf O O Hf Hf Hf Hf Hf Hf Hf O O O Hf Hf Hf O O O O O O Hf O Nd O In O O O In Nd Nd O Nd O O Nd O O Nd O O O", "tags": "01001000101100110111010010110011010010011000100000010010000101110110111111221222111211221221211221211122211212222211212222212122211111112111121211111111111111111111", "positions_angstrom": [[7.891, 5.193, 6.215], [9.191, 2.143, 10.464], [6.822, 0.282, 7.945], [1.609, 0.13, 7.896], [2.103, 1.408, 10.066], [0.536, 1.276, 5.774], [8.693, 3.921, 6.88], [8.406, 7.182, 7.917], [4.134, 9.202, 12.177], [0.491, 7.145, 7.809], [8.871, 4.935, 9.899], [7.811, 1.835, 9.709], [2.058, 3.404, 5.266], [9.74, 7.282, 8.855], [10.048, 6.012, 9.822], [6.844, 8.509, 9.681], [4.563, 2.6, 8.154], [7.39, 7.0, 13.065], [2.778, 4.322, 13.088], [7.51, 5.756, 10.153], [5.439, 8.671, 7.648], [9.754, 8.264, 11.598], [3.94, 5.146, 5.127], [1.858, 6.798, 5.536], [6.276, 7.257, 11.865], [4.308, 0.776, 5.825], [6.506, 7.022, 10.3], [8.888, 6.995, 12.261], [6.03, 9.64, 8.799], [7.02, 7.79, 5.742], [7.691, 0.8, 13.953], [4.18, 1.275, 11.807], [7.302, 1.797, 8.211], [9.657, 8.469, 9.948], [4.41, 7.724, 5.381], [0.564, 7.515, 6.213], [8.025, 0.284, 12.507], [9.622, 7.086, 5.585], [4.414, 2.258, 5.077], [3.241, 2.232, 10.861], [0.725, 7.94, 12.103], [1.221, 1.483, 8.698], [6.127, 2.892, 8.252], [3.434, 6.524, 5.863], [3.53, 5.754, 12.871], [3.928, 3.719, 7.199], [5.436, 10.142, 5.468], [4.317, 1.161, 7.417], [8.194, 6.815, 6.336], [3.628, 3.622, 5.61], [8.135, 2.38, 6.927], [1.821, 7.668, 14.495], [0.884, 2.815, 6.195], [3.536, 6.479, 7.472], [10.237, 1.631, 9.318], [1.424, 10.497, 6.274], [8.848, 4.271, 8.44], [2.868, 0.084, 5.537], [5.616, 8.594, 6.032], [9.289, 3.72, 10.863], [0.703, 9.109, 5.955], [6.522, 10.546, 11.837], [2.742, 7.312, 10.061], [4.931, 10.261, 9.795], [10.112, 3.799, 6.106], [4.084, 2.857, 9.645], [3.746, 6.803, 9.016], [1.507, 2.741, 7.711], [5.216, 6.456, 9.468], [9.041, 1.397, 11.846], [4.956, 10.341, 11.443], [1.271, 4.467, 13.668], [5.09, 4.752, 18.084], [6.333, 3.064, 15.2], [10.256, 1.443, 22.115], [8.509, 10.827, 21.828], [10.201, 1.729, 19.921], [6.757, 10.505, 23.64], [8.507, 8.103, 21.636], [8.504, 2.853, 21.629], [10.308, 5.595, 18.017], [4.986, 1.966, 18.053], [1.578, 1.764, 17.997], [5.006, 9.357, 23.217], [10.331, 6.924, 19.968], [6.496, 6.33, 16.46], [1.505, 9.359, 23.221], [1.505, 5.58, 21.831], [6.791, 1.685, 20.017], [5.005, 10.828, 21.825], [8.505, 4.104, 23.215], [6.833, 4.268, 19.835], [8.506, 5.578, 21.828], [8.328, 1.909, 17.844], [8.715, 8.23, 19.507], [3.257, 2.812, 23.584], [3.26, 8.063, 23.593], [8.731, 7.02, 17.94], [6.756, 6.692, 22.119], [3.257, 1.71, 19.951], [3.306, 11.104, 18.098], [8.501, 4.49, 17.914], [5.003, 5.58, 21.829], [6.752, 8.064, 23.588], [6.755, 2.812, 23.582], [3.216, 6.92, 19.986], [3.24, 4.249, 19.783], [5.002, 8.104, 21.633], [7.938, 9.642, 18.293], [5.003, 2.854, 21.628], [10.252, 2.811, 23.587], [1.505, 10.829, 21.828], [3.255, 1.443, 22.113], [1.502, 8.106, 21.638], [1.504, 6.976, 17.877], [8.566, 3.125, 19.513], [8.507, 9.356, 23.219], [3.261, 5.647, 18.206], [3.254, 10.505, 23.641], [1.502, 2.856, 21.631], [5.004, 4.104, 23.214], [10.257, 10.503, 23.644], [10.253, 8.061, 23.597], [1.526, 8.308, 19.437], [10.255, 6.694, 22.122], [1.526, 3.062, 19.55], [1.504, 4.106, 23.217], [6.757, 1.441, 22.113], [3.254, 6.694, 22.121], [6.657, 0.753, 18.198], [2.007, 9.488, 17.444], [6.58, 11.014, 16.206], [5.179, 9.867, 18.312], [6.961, 5.702, 18.263], [4.718, 8.356, 19.549], [5.016, 3.252, 19.579], [6.755, 5.252, 23.642], [6.695, 7.252, 19.741], [3.255, 1.308, 16.139], [4.29, 7.491, 17.818], [7.214, 5.542, 13.658], [10.255, 5.252, 23.644], [2.88, 7.953, 16.179], [3.254, 5.252, 23.644], [1.559, 3.17, 15.826], [1.642, 4.352, 17.858], [8.11, 2.104, 15.553], [10.316, 4.246, 19.612], [3.313, 5.879, 16.126], [2.664, 3.451, 11.706], [2.775, 7.702, 12.469], [4.942, 1.3, 14.702], [10.508, 6.292, 14.121], [8.972, 9.499, 12.249], [5.361, 5.07, 14.944], [3.598, 3.42, 14.183], [3.111, 9.547, 19.749], [6.459, 8.605, 16.159], [10.445, 5.249, 16.053], [10.369, 9.404, 19.411], [10.215, 11.011, 17.792], [4.376, 8.897, 15.359], [7.402, 8.163, 14.16], [10.141, 1.922, 15.777]]}, "notes_on_the_results": {"known_limit": "Where our DFT code holds a lanthanide's 4f shell in the core, it uses pslibrary's PAW files with an added f projector. That projector was set by agreement with VASP, so a repeat in VASP isn't wholly independent. "}, "run_times": ["melt and quench of 2 cells with the learned potential PET-MAD, 64 runs (164 atoms): 2,383 to 6,488 s each on 4 vCPUs (AMD EPYC, Intel Xeon).", "r²SCAN relaxation in our DFT code, 128 runs (164 atoms): 178 to 1,226 s each on 16 vCPUs (AMD EPYC, Intel Xeon).", "HSE06 single point in our DFT code, 4 runs (164 atoms): 500 to 1,017 s each on 16 vCPUs (AMD EPYC, Intel Xeon)."]}